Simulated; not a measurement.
{"material": "amorphous SiO₂/largely crystalline HfO₂ with an oxide layer of 50% Ge and 50% Sr, at 3.6×10¹⁴ cations/cm²", "family": "thinner and thicker dipole layers between amorphous silica and largely crystalline hafnia", "design": {"dopant": "Sr", "codopant": "Ge", "share": 50, "cations": 4}, "added_cations_1e14_per_cm2": {"Ge": 1.81, "Sr": 1.81}, "method": "Learned potentials made this structure. NEP89 quenched the two films, and PET-MAD relaxed them, and then, with every mass set to 25 u, melted the middle of the stack at 5000 K, held it at 3200 K for 4.5 ps, cooled it to 1400 K in 9 ps and then to 100 K, and relaxed it. r²SCAN at 500 eV (PAW, Γ point, dipole correction) then relaxed it for up to 12 steps, towards 0.12 eV/Å. Atoms tagged 0 stayed where the potentials put them, and those tagged 2 moved as one body. The undoped stacks' and crystalline oxides' values were calculated beforehand in the DFT code, with the same PAW files. A threshold shift is the vacuum step of a blank, which is the same stack with a layer of HfO₂, less this stack's. The blank's layer has as many cations as this one. What HSE06 adds to the blank is taken from a blank with eight. No cell was tested for whether bonds still join the silica to the hafnia.", "check_against_measurements": "At this dose the method failed its check. With La, Al and Y, mean shifts from the blank were 0.165 V off, where predicting no shift gives 0.166, though the three came out in the measured order. From the stack with no layer, which wasn't the check's zero, they were 0.05 V off. The measured values were interpolated or scaled from other doses, and the other elements and quantities are unchecked at this one. No measured shift was compared for Ge. Measured with Sr alone, in other stacks: the most negative of five caps of unknown dose (Kirsch et al., Applied Physics Letters, 2008), whose shifts were 0.25 to 0.6 V in size (Sivasubramani et al., VLSI Symposium 2007).", "limits": "There is no silicon channel, gate metal or fixed charge, and the layer was put at the interface by hand. The potentials have no explicit long-range electrostatics. PET-MAD's energies favour large dipoles more than r²SCAN's do, so it probably exaggerates differences between layers. The slab's free faces can set its gap. The melt's height is fixed by an assumed volume for each oxide, which the added thickness mostly repeats.", "note": "This is one small glass. Its step scatters from glass to glass by 0.6 to 1.2 V, depending on the layer, so only the mean of many is a prediction. A state's shares are as the DFT code divides it among the atoms, and another division would give other shares.", "zero_of_the_shifts": "The blank only adds HfO₂ to HfO₂, which should shift nothing, yet its vacuum step lies 0.21 ± 0.05 V from that of the stack with no layer, for an unknown cause. So the zero of these shifts is unsure by about that much, and those from the blank were mostly more negative than the measured ones.", "threshold_shift_of_all_cells_V": {"mean": -0.44, "standard_error": 0.072, "cells": 128, "mean_from_the_stack_with_no_layer": -0.226}, "r2SCAN": {"vacuum_step_hafnia_less_silica_eV": 1.128, "slab_gap_eV": 3.907, "highest_filled_state_shares": {"Si": 0.0, "O": 0.95, "Hf": 0.05, "Sr": 0.0, "Ge": 0.0}, "lowest_empty_state_shares": {"Si": 0.07, "O": 0.51, "Hf": 0.4, "Sr": 0.01, "Ge": 0.01}, "threshold_shift_V": -1.627, "largest_force_left_eV_per_angstrom": 0.111, "dopants": {"Ge": {"effective_coordination_number": 3.95, "oxygen_bond_angstrom": 1.761, "share_of_its_oxygens_on_Si": 0.29, "share_of_its_oxygens_on_Hf": 0.71}, "Sr": {"effective_coordination_number": 5.53, "oxygen_bond_angstrom": 2.582, "share_of_its_oxygens_on_Si": 0.64, "share_of_its_oxygens_on_Hf": 0.71}}, "Si_O_Si_bridges": 41, "oxygens_on_one_Si": 14, "O_O_bonds": 0}, "structure_from_the_learned_potentials": {"cell_angstrom": [10.5, 10.5, 29.0], "elements": "Si O O Si Si Si Si O O Si Si O Si O O O O O O Si O O Si O O O O Si O Si O Si O O O O O O Si O O O Si O Si O Si Si O Si O Si Si O O Si O O O O O O O Si O Si O O O O O O O O O O Hf O O O O O O Hf Hf O Hf Hf Hf Hf O Hf O O Hf Hf Hf O O O O O O Hf Hf O O O O O O O Hf O O Hf O O O O O Hf O Hf O O O O O O O Hf O Hf O Hf Hf O O O Hf O Hf Hf Sr O O Sr O O Ge O Ge O", "tags": "1110011111001010100011011001101010001010101110000111001010011011011101011112112112111111121112112111212211211121221112212111221212211211211122111111111111", "positions_angstrom": [[9.159, 4.367, 11.777], [4.607, 5.336, 10.308], [2.629, 10.008, 11.888], [3.596, 3.694, 6.71], [5.059, 10.08, 8.53], [7.888, 8.821, 13.133], [1.98, 0.041, 15.396], [8.435, 9.997, 12.083], [6.678, 2.908, 15.655], [1.263, 10.019, 12.748], [6.963, 6.134, 8.298], [6.933, 4.547, 8.588], [9.579, 9.469, 10.998], [4.485, 0.013, 5.32], [3.919, 7.686, 11.49], [4.47, 0.942, 7.834], [3.257, 0.686, 14.641], [0.477, 1.61, 7.977], [4.698, 9.013, 7.382], [1.615, 8.083, 7.169], [0.636, 0.972, 15.68], [10.253, 5.867, 9.403], [4.222, 6.594, 6.663], [8.215, 3.424, 10.801], [3.241, 5.338, 12.58], [10.227, 4.294, 7.319], [6.672, 10.283, 8.697], [3.997, 9.307, 11.427], [7.701, 4.597, 17.673], [5.058, 1.201, 6.317], [0.237, 4.471, 11.434], [3.952, 9.093, 5.918], [9.966, 0.007, 9.826], [4.401, 7.62, 5.382], [2.312, 8.982, 5.96], [0.42, 6.954, 7.097], [8.544, 1.357, 14.238], [8.428, 6.353, 7.595], [4.373, 3.767, 9.87], [5.656, 6.439, 7.405], [0.33, 8.985, 11.91], [4.059, 3.789, 8.258], [3.156, 3.674, 12.664], [3.343, 3.22, 11.033], [7.254, 3.275, 9.495], [4.502, 2.638, 5.866], [7.608, 0.792, 7.798], [0.862, 3.185, 7.794], [8.03, 2.126, 8.669], [7.857, 7.124, 10.928], [0.539, 0.936, 12.855], [0.944, 5.048, 10.119], [9.959, 5.845, 7.836], [2.048, 3.235, 6.694], [8.997, 8.115, 10.348], [10.395, 0.1, 8.231], [6.851, 6.902, 9.699], [1.39, 3.783, 9.221], [3.802, 5.15, 6.062], [4.369, 9.748, 9.923], [1.786, 3.285, 13.441], [8.996, 0.065, 7.369], [4.47, 3.12, 13.423], [3.513, 6.156, 11.208], [0.916, 9.347, 7.97], [8.024, 2.009, 15.621], [5.776, 2.88, 10.11], [7.068, 7.831, 12.133], [6.688, 1.162, 6.482], [2.11, 6.111, 10.39], [2.917, 7.122, 7.578], [8.479, 5.81, 11.617], [1.0, 0.85, 19.025], [0.772, 4.85, 16.131], [9.38, 2.967, 15.854], [6.863, 0.333, 23.68], [6.121, 3.483, 17.69], [8.984, 8.106, 14.073], [8.793, 6.109, 22.04], [1.47, 9.396, 14.28], [3.248, 6.148, 15.485], [10.057, 4.069, 21.299], [5.75, 0.943, 14.573], [9.977, 0.72, 17.569], [10.298, 7.615, 17.946], [6.866, 9.216, 17.181], [2.958, 1.559, 18.125], [5.273, 6.783, 19.183], [0.369, 2.483, 20.274], [5.39, 5.909, 22.55], [9.254, 7.659, 19.867], [5.686, 2.432, 20.799], [6.612, 1.99, 18.999], [3.703, 9.5, 22.508], [7.015, 10.4, 18.769], [10.462, 6.002, 20.771], [7.729, 7.687, 21.334], [3.396, 10.35, 19.412], [4.176, 8.602, 14.812], [5.129, 9.944, 12.401], [6.775, 4.91, 23.524], [4.604, 4.138, 16.456], [0.495, 7.61, 21.804], [5.623, 9.952, 22.49], [2.785, 8.642, 18.301], [6.556, 8.434, 19.669], [7.537, 2.776, 21.59], [6.345, 6.198, 20.822], [4.779, 1.491, 17.217], [3.761, 7.7, 20.118], [2.115, 2.572, 21.425], [1.089, 8.495, 19.329], [2.867, 0.644, 21.253], [6.188, 7.98, 22.66], [5.295, 4.692, 19.076], [7.868, 8.108, 15.934], [4.492, 7.755, 17.488], [6.508, 0.365, 20.873], [4.749, 4.196, 21.527], [8.06, 1.055, 16.949], [3.636, 6.64, 23.052], [3.184, 4.337, 20.111], [9.161, 6.632, 16.561], [0.032, 2.406, 14.11], [8.671, 9.366, 21.951], [10.015, 0.901, 21.395], [9.804, 2.714, 18.492], [9.027, 2.496, 23.63], [1.891, 3.38, 18.814], [1.963, 5.735, 21.018], [4.583, 1.386, 22.076], [9.618, 4.439, 17.341], [4.003, 2.378, 19.655], [8.305, 1.025, 22.511], [6.307, 6.817, 15.67], [10.296, 9.425, 20.724], [8.429, 4.152, 22.725], [1.539, 7.641, 16.998], [10.463, 5.646, 18.765], [3.142, 5.685, 18.55], [2.586, 7.768, 21.808], [1.581, 9.699, 21.556], [2.63, 4.709, 16.873], [4.453, 2.341, 15.385], [6.776, 1.922, 12.63], [9.158, 3.672, 13.199], [2.455, 10.185, 16.926], [0.816, 6.911, 14.758], [6.84, 9.221, 14.305], [8.957, 10.342, 19.163], [5.118, 9.911, 14.189], [2.608, 2.655, 16.397], [4.621, 7.17, 15.781], [9.655, 9.237, 16.882]]}, "structure_after_r2SCAN": {"cell_angstrom": [10.5, 10.5, 29.0], "elements": "Si O O Si Si Si Si O O Si Si O Si O O O O O O Si O O Si O O O O Si O Si O Si O O O O O O Si O O O Si O Si O Si Si O Si O Si Si O O Si O O O O O O O Si O Si O O O O O O O O O O Hf O O O O O O Hf Hf O Hf Hf Hf Hf O Hf O O Hf Hf Hf O O O O O O Hf Hf O O O O O O O Hf O O Hf O O O O O Hf O Hf O O O O O O O Hf O Hf O Hf Hf O O O Hf O Hf Hf Sr O O Sr O O Ge O Ge O", "tags": "1110011111001010100011011001101010001010101110000111001010011011011101011112112112111111121112112111212211211121221112212111221212211211211122111111111111", "positions_angstrom": [[9.219, 4.405, 11.759], [4.654, 5.367, 10.275], [2.73, 10.063, 11.916], [3.596, 3.694, 6.71], [5.059, 10.08, 8.53], [8.008, 8.88, 13.155], [2.179, 0.178, 15.429], [8.537, 10.055, 12.09], [6.908, 2.999, 15.672], [1.365, 10.092, 12.775], [6.963, 6.134, 8.298], [6.933, 4.547, 8.588], [9.671, 9.503, 11.025], [4.485, 0.013, 5.32], [3.975, 7.72, 11.483], [4.47, 0.942, 7.834], [3.467, 0.785, 14.671], [0.477, 1.61, 7.977], [4.698, 9.013, 7.382], [1.615, 8.083, 7.169], [0.858, 1.141, 15.68], [10.288, 5.873, 9.393], [4.222, 6.594, 6.663], [8.294, 3.478, 10.745], [3.32, 5.395, 12.571], [10.227, 4.294, 7.319], [6.672, 10.283, 8.697], [4.083, 9.344, 11.457], [7.997, 4.724, 17.676], [5.058, 1.201, 6.317], [0.3, 4.526, 11.45], [3.952, 9.093, 5.918], [10.012, 0.029, 9.824], [4.401, 7.62, 5.382], [2.312, 8.982, 5.96], [0.42, 6.954, 7.097], [8.763, 1.398, 14.362], [8.428, 6.353, 7.595], [4.413, 3.789, 9.872], [5.656, 6.439, 7.405], [0.444, 9.05, 11.919], [4.059, 3.789, 8.258], [3.282, 3.732, 12.684], [3.398, 3.268, 11.05], [7.276, 3.285, 9.498], [4.502, 2.638, 5.866], [7.608, 0.792, 7.798], [0.862, 3.185, 7.794], [8.03, 2.126, 8.669], [7.925, 7.17, 10.939], [0.646, 1.008, 12.842], [0.992, 5.07, 10.115], [9.959, 5.845, 7.836], [2.048, 3.235, 6.694], [9.083, 8.148, 10.369], [10.395, 0.1, 8.231], [6.92, 6.923, 9.699], [1.39, 3.783, 9.221], [3.802, 5.15, 6.062], [4.389, 9.757, 9.924], [1.909, 3.35, 13.446], [8.996, 0.065, 7.369], [4.608, 3.228, 13.445], [3.573, 6.195, 11.192], [0.916, 9.347, 7.97], [8.288, 2.156, 15.707], [5.806, 2.897, 10.114], [7.174, 7.883, 12.163], [6.688, 1.162, 6.482], [2.167, 6.126, 10.365], [2.917, 7.122, 7.578], [8.524, 5.837, 11.612], [1.307, 1.053, 19.097], [1.074, 4.999, 16.192], [9.601, 3.186, 15.828], [7.167, 0.532, 23.735], [6.402, 3.64, 17.735], [9.152, 8.203, 14.063], [9.097, 6.309, 22.095], [1.628, 9.53, 14.32], [3.534, 6.266, 15.575], [10.361, 4.268, 21.354], [5.925, 1.048, 14.564], [10.295, 0.857, 17.663], [10.568, 7.79, 18.009], [7.185, 9.403, 17.217], [3.246, 1.716, 18.187], [5.561, 6.95, 19.242], [0.656, 2.68, 20.352], [5.695, 6.109, 22.605], [9.555, 7.843, 19.929], [5.988, 2.64, 20.851], [6.883, 2.16, 19.051], [4.007, 9.7, 22.563], [7.304, 10.573, 18.828], [10.764, 6.201, 20.834], [8.034, 7.887, 21.389], [3.675, 10.511, 19.45], [4.364, 8.707, 14.869], [5.235, 9.956, 12.408], [7.079, 5.11, 23.579], [4.857, 4.252, 16.526], [0.799, 7.81, 21.859], [5.927, 10.151, 22.545], [3.061, 8.806, 18.356], [6.849, 8.625, 19.711], [7.841, 2.975, 21.645], [6.63, 6.403, 20.871], [5.043, 1.604, 17.252], [4.061, 7.895, 20.175], [2.419, 2.772, 21.48], [1.364, 8.69, 19.377], [3.171, 0.844, 21.308], [6.493, 8.18, 22.715], [5.643, 4.823, 19.147], [8.142, 8.268, 15.972], [4.78, 7.95, 17.545], [6.812, 0.564, 20.928], [5.053, 4.396, 21.582], [8.382, 1.265, 17.063], [3.94, 6.84, 23.107], [3.475, 4.513, 20.211], [9.438, 6.799, 16.613], [0.184, 2.472, 14.122], [8.976, 9.566, 22.006], [10.32, 1.1, 21.45], [10.132, 2.887, 18.528], [9.332, 2.696, 23.684], [2.219, 3.593, 18.836], [2.268, 5.935, 21.072], [4.887, 1.586, 22.131], [9.918, 4.603, 17.386], [4.277, 2.521, 19.731], [8.609, 1.225, 22.566], [6.577, 6.965, 15.765], [10.605, 9.613, 20.802], [8.733, 4.352, 22.78], [1.822, 7.764, 17.079], [10.736, 5.818, 18.82], [3.516, 5.865, 18.635], [2.89, 7.968, 21.863], [1.886, 9.899, 21.611], [2.915, 4.837, 16.993], [4.679, 2.455, 15.436], [7.044, 2.117, 12.781], [9.182, 3.636, 13.142], [2.629, 10.336, 16.969], [1.129, 7.03, 14.848], [6.985, 9.312, 14.325], [9.258, 10.51, 19.22], [5.271, 10.018, 14.193], [2.857, 2.775, 16.441], [4.886, 7.318, 15.858], [9.949, 9.401, 16.918]]}, "run_times": ["melt and quench of 2 cells with the learned potential PET-MAD, 64 runs (154 atoms): 1,842 to 5,367 s each on 4 vCPUs (AMD EPYC, Intel Xeon).", "r²SCAN relaxation, 128 runs (154 atoms): 109 to 813 s each on 16 vCPUs (AMD EPYC, Intel Xeon).", "HSE06 single point, 4 runs (154 atoms): 447 to 645 s each on 16 vCPUs (AMD EPYC)."]}